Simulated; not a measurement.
{"formula": "K4B10O15(OH)4", "space_group": "C2/c", "property": "point defect", "of": {"defect": "interstitial H"}, "method": {"name": "r²SCAN supercell at one k-point, searched from several starting structures in PBEsol, corrected for its size, and set against HSE06's band edges", "program": "VASP 6.6.1, with our DFT code for the band edges and the permittivity, and pydefect 0.10.1 for the correction", "known_error": "Hydrogen's levels were 0.07 eV from measured ones on average in eight semiconductors, though in wide gaps it came out deep where a shallow state is also seen; formation energies were 0.5 eV off for Schottky and Frenkel pairs, nearly all in halides, and a like calculation of neutral oxygen vacancies was 0.8 eV off."}, "notes": ["Charges from +1 to −1 were calculated, in a supercell of 148 atoms whose images lie 9.6 Å apart. There, at one mean-value k-point, away from Γ, VASP relaxed ten defect structures with PBEsol, and then, with r²SCAN, the best at each charge that the defect held. A relaxation stops, often at its first step in the second functional, once it is predicted to gain under 4 meV more in the first or 8 meV in the second, and that gain is counted. One that runs out of steps may have up to 50 meV left. The size correction (after Kumagai and Oba) uses a static permittivity of 4.8 to 5.6 by axis.", "Only its likeliest places were calculated, so a lower one may have been missed. Only the nearest neighbours are listed, so longer bonds may be left out. HSE06 often makes so wide a gap too narrow, by a few tenths of an eV or, in the widest, by over 2 eV, so levels may lie further from one edge or both than is given, and one just inside the true gap may be missed. The edges' error also passes into the formation energies of charged states, and of those with a shallow or localised carrier.", "The remaining notes are on the crystal's structure and ground state.", "The gap in r²SCAN is typically 20 to 30% too narrow, by our tests."], "values": {"host_band_gap_eV": 7.01, "stable_charges": [1, -1], "transition_levels": [{"charges": "+1/-1", "above_valence_band_eV": 4.04, "below_conduction_band_eV": 2.98}], "formation_energy_with_fermi_level_at_valence_band_top_eV": {"+1": -2.27, "-1": 5.8}, "formation_energy_with_fermi_level_in_mid_gap_eV": 1.24, "growth_for_these_energies": {"favours_the_defect": "most", "chemical_potentials_from_elements_at_0_K_eV": {"H": -0.71}, "in_equilibrium_with": ["H₂ gas at 1000 K and 1 bar"]}, "opposite_growth": {"chemical_potentials_from_elements_at_0_K_eV": {"H": -1.16}, "in_equilibrium_with": ["O₂ gas at 1000 K and 1 bar", "solid K₂B₄O₇ from the Materials Project", "solid K₅B₁₉O₃₁ from the Materials Project"], "adds_to_formation_energy_eV": 0.45}}, "structure": {"cell": {"a": 18.021, "b": 6.852, "c": 13.239, "beta": 95.19}, "sites": [["K", "8f", 0.0611, 0.1333, 0.4326], ["K", "8f", 0.2162, 0.3907, 0.347], ["H", "8f", 0.0625, 0.3428, 0.2239], ["H", "8f", 0.1684, 0.0912, 0.8451], ["B", "8f", 0.036, 0.34, 0.83], ["B", "8f", 0.0828, 0.1569, 0.6879], ["B", "8f", 0.109, 0.3909, 0.9977], ["B", "8f", 0.1303, 0.1645, 0.1453], ["B", "8f", 0.2259, 0.4038, 0.0993], ["O", "4e", 0, 0.5392, 0.25], ["O", "8f", 0.019, 0.2063, 0.6299], ["O", "8f", 0.0731, 0.4598, 0.9104], ["O", "8f", 0.0887, 0.2327, 0.0495], ["O", "8f", 0.0939, 0.2267, 0.233], ["O", "8f", 0.0957, 0.2191, 0.7866], ["O", "8f", 0.136, 0.0474, 0.6455], ["O", "8f", 0.1739, 0.4949, 0.0317], ["O", "8f", 0.2049, 0.0123, 0.8883], ["O", "8f", 0.2089, 0.2414, 0.1503]], "relaxed_in": "r²SCAN", "starting_structure": "a measured one from the Crystallography Open Database"}, "ground_state": {"method": "r²SCAN", "program": "our DFT code", "energy_above_hull_meV_per_atom": 0, "magnetic_order": "none"}, "notes_on_the_results": {"notes": ["Aligned by the mean electrostatic potential, HSE06's valence-band top lies 0.85 eV below r²SCAN's, and its conduction-band bottom 0.30 eV above r²SCAN's, whose gap is 5.85 eV with the supercell's settings. Unless it is said below, a deep level stays put while those edges move, so its depth changes by that edge's shift.", "The level (+1/−1) takes more than one electron at once (negative U), and there the charge 0 lies 1.50 eV higher.", "At a charge of +1, it has 1 O at 0.98 Å. At a charge of −1, it has 1 B at 1.25 Å.", "With the Fermi level at the valence-band top, the formation energy is 3.26 eV at a charge of 0. By these runs that charge is never stable.", "H₂ and O₂ are taken as no richer than at 1000 K and 1 bar, and all else is at 0 K. Steam and hydrogen's other gaseous compounds are counted only as solids at 0 K, so in a crystal that hydrogen reduces easily the true formation energy is higher. With the Fermi level less than 2.27 eV above the valence-band top, or less than 1.21 eV below the conduction-band bottom, its energy is below zero, so it would form until it had pushed the Fermi level back."]}, "run_times": {"this_property": ["Our DFT code, r²SCAN single point (74 atoms, 15 k-points): 25 s on 16 vCPUs (Intel Xeon).", "Our DFT code, HSE06 single point with band energies (74 atoms, 9 k-points, bands at 1 k-point): 3.9 min on 32 vCPUs (Intel Xeon).", "Our DFT code, r²SCAN single point with band energies (74 atoms, 30 k-points, bands at 4 k-points): 21 s on 16 vCPUs (Intel Xeon).", "Our DFT code, r²SCAN DFPT Γ-point phonons, permittivity and Born charges with their ground state (74 atoms, 15 k-points, further k-points of its own for the field's response): 6.8 min on 16 vCPUs (Intel Xeon).", "pydefect, finite-size charge corrections, 11 runs: 2 to 4 s each on 4 vCPUs, summing to 24 s.", "Its runs, timed or not, include those on the perfect crystal, and any on an element, but not those behind its hull of competing phases."]}}